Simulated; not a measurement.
{"formula": "Sr3Mn2O6", "space_group": "R-3c", "property": "dielectric response", "method": {"name": "r²SCAN+U (U = 1.7 eV on Mn) finite displacements for the vibrations and the Born charges, by forces and Berry phases, and HSE06 perturbation theory for the electronic permittivity, at 0 K, in its magnetic order", "program": "dft", "known_error": "In our tests of this method on magnetic insulators in which HSE06 gave a value, most of them with a U, the electronic permittivity was typically 5% from the measured one (12 crystals, whose mean errors reached 10%), and the static one typically 7% (15, many measured at room temperature, whose mean errors reached 21%)."}, "notes": ["Perturbation theory here doesn't take r²SCAN with spin, so the electronic permittivity is HSE06's, on the same structure.", "The indices and the reflectance, at normal incidence, hold well below the gap and above the vibrations, and the polarisability is by Clausius and Mossotti's relation. A single permittivity is a mean over directions, and the single index and the reflectance follow from the mean electronic permittivity. The principal indices are listed lowest first, and the birefringence is their spread.", "Tensors have x along a and y in the plane of a and b, and a Born tensor is that of the atom at its site's listed position, with a row for each direction of the field. An element's sites are numbered in the structure's order.", "The listed frequencies are harmonic, at Γ and transverse, with each degenerate set given once. Stability away from Γ wasn't calculated.", "The remaining notes are on the crystal's structure and ground state.", "In our tests on oxides, the gap in r²SCAN with a U missed measured ones by 0.5 eV on average, and was about as often too wide as too narrow.", "r²SCAN+U can choose the wrong magnetic order, or give one to a crystal that really has none."], "caution": "The crystal's structure or ground state is in some doubt; see the notes after the results.", "structure": {"cell": {"a": 9.598, "c": 10.99}, "sites": [["Sr", "18e", 0.3626, 0, 0.25], ["Mn", "6a", 0, 0, 0.25], ["Mn", "6b", 0, 0, 0], ["O", "36f", 0.0198, 0.1696, 0.394]], "relaxed_in": "r²SCAN+U (U = 1.7 eV on Mn)", "starting_structure": "a guess, made by putting other elements into another crystal's structure, and relaxing or resizing it with learned potentials"}, "values": {"static_permittivity": 13.7, "electronic_permittivity": 4.2, "ionic_permittivity": 9.52, "refractive_index": 2.05, "principal_refractive_indices": [1.997, 1.997, 2.149], "birefringence": 0.152, "reflectance_below_the_gap": 0.118, "electronic_polarisability_Å3_per_formula_unit": 18.0, "static_permittivity_tensor": [[12.8, 0, 0], [0, 12.8, 0], [0, 0, 15.5]], "electronic_permittivity_tensor": [[3.99, 0, 0], [0, 3.99, 0], [0, 0, 4.62]], "born_charges_e": [{"site": "Sr", "mean": 2.6, "tensor": [[2.63, 0, 0], [0, 2.88, 0.38], [0, 0.32, 2.3]]}, {"site": "Mn1", "mean": 2.11, "tensor": [[1.3, 0, 0], [0, 1.3, 0], [0, 0, 3.73]]}, {"site": "Mn2", "mean": 3.66, "tensor": [[3.25, 0.02, 0], [-0.02, 3.25, 0], [0, 0, 4.47]]}, {"site": "O", "mean": -2.26, "tensor": [[-1.78, 0.49, -0.23], [0.41, -2.49, 0.48], [-0.31, 0.64, -2.52]]}], "infrared_active_frequencies_cm-1": [122, 126, 155, 159, 180, 209, 221, 267, 281, 328, 367, 407, 424, 431, 458, 477, 523], "permittivity_that_each_adds": [0.0, 0.03, 0.04, 0.02, 0.44, 1.82, 2.02, 0.9, 1.78, 0.01, 0.01, 0.04, 0.6, 0.49, 0.74, 0.28, 0.31], "other_optical_frequencies_cm-1": [120, 124, 125, 138, 166, 167, 177, 209, 210, 229, 243, 255, 264, 271, 303, 395, 419, 421, 477, 489, 509, 511, 522, 606, 616], "highest_polar_longitudinal_frequency_cm-1": 627}, "ground_state": {"method": "r²SCAN+U", "program": "dft", "energy_above_hull_meV_per_atom": 4, "magnetic_order": "ferrimagnetic", "kind_of_order_is_decided_in_this_method": false}, "notes_on_the_results": {"notes": ["Of the 9.52 that the ions add to the mean permittivity, 2.02 comes from the vibration at 221 cm⁻¹ (kinetic energy 44% Sr, 35% O and 21% Mn), 1.82 from that at 209 cm⁻¹ (45% O, 39% Mn and 15% Sr) and 1.78 from that at 281 cm⁻¹ (60% O and 36% Mn). The lowest vibration that adds 0.1 or more is at 180 cm⁻¹ (61% Mn and 33% Sr), and adds 0.44. The polar vibrations' mean frequency, weighted by what each adds and taken over inverse squares, is 256 cm⁻¹.", "The lowest optical vibration's kinetic energy is 97% Sr, and the highest one's 100% O.", "The structure's symmetry forbids piezoelectricity.", "For comparison, the crystal was relaxed again and calculated wholly in PBEsol, with a U of 3.9 eV on Mn. Its volume there is 1.5% smaller. Its gap on the k-mesh is then 1.72 eV. That gives a mean electronic permittivity of 4.81 and a static one of 14.6, with the lowest vibration at 119 cm⁻¹. That relaxation, and any run in PBEsol with phonons or Berry phases, count in this record's times, but not in its values.", "The remaining notes are on the crystal's structure and ground state.", "The magnetic order is undecided, since the lowest states are too close to rank with confidence."]}, "run_times": {"this_property": ["r²SCAN+U finite-difference Γ-point phonons with their ground state (22 atoms, 54 k-points, spin-polarised): 4.4 min on 16 vCPUs (Intel Xeon).", "r²SCAN+U single point with Berry-phase polarisation, 13 runs (22 atoms, 5×5×5 k-mesh, spin-polarised): 9 to 75 s each on 16 vCPUs (Intel Xeon), summing to 9.9 min.", "HSE06 single point (22 atoms, 3×3×3 k-mesh, spin-polarised): 57 s on 16 vCPUs (Intel Xeon).", "HSE06 DFPT permittivity and Born charges with their ground state (22 atoms, 3×3×3 k-mesh, further k-points of its own for the field's response, spin-polarised): 6.2 min on 32 vCPUs (Intel Xeon).", "PBEsol+U single point, 2 runs (22 atoms, spin-polarised): 17 s (54 k-points) and 28 s (128 k-points) on 4 vCPUs (AMD EPYC).", "PBEsol+U relaxation (22 atoms, 54 k-points, spin-polarised, 5 steps): 12 s on 16 vCPUs (AMD EPYC).", "PBEsol+U single point with band energies, 4 runs (22 atoms, 128 k-points, spin-polarised): from 14 s (bands at 19 k-points) to 18 s (bands at 38 k-points) on 16 vCPUs (AMD EPYC), summing to 65 s.", "PBEsol+U DFPT Γ-point phonons, permittivity and Born charges with their ground state (22 atoms, 54 k-points, further k-points of its own for the field's response, spin-polarised): 1.9 min on 16 vCPUs (Intel Xeon).", "Together these used 8.3 vCPU-hours."]}}